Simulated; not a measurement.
{"formula": "MnF4", "space_group": "P2_1/c", "property": "effective masses", "method": {"name": "r²SCAN+U+rVV10 without spin–orbit coupling or phonons, as the bare bands' conductivity masses, averaged over each edge's carriers at 300 K", "program": "The DFT code and BoltzTraP2 26.3.1"}, "notes": ["The layers lie in the bc plane.", "A carrier's mass is the harmonic mean over directions.", "The distance to the next band is the least at one k-point, among the states within 0.1 eV of the edge.", "The moments are held in their order, which a real crystal may have lost at 300 K. Another order, even of nearly the same energy, can halve or double a heavy mass.", "Values are capped at 50 mₑ. A heavier mass is only rough, and the interpolation's noise can make it far too light.", "These masses can depend strongly on the U, and with the same U two codes differed by a quarter in one of our tests. Real carriers in such a crystal may hop as small polarons, which are left out.", "The remaining notes are on the crystal's structure and ground state.", "In our tests on five chlorides and bromides, the gap in r²SCAN with a U was up to 1.5 eV too narrow. We have tested no fluoride, whose gap may be several eV too narrow.", "r²SCAN+U+rVV10 can choose the wrong magnetic order, or give one to a crystal that really has none."], "caution": "Some of these results are doubtful; see the notes after them.", "structure": {"cell": {"a": 5.308, "b": 4.704, "c": 9.39, "beta": 93.54}, "sites": [["Mn", "4e", 0.1422, 0.0254, 0.3706], ["F", "4e", 0.0613, 0.207, 0.2003], ["F", "4e", 0.163, 0.6566, 0.0463], ["F", "4e", 0.2988, 0.1838, 0.9391], ["F", "4e", 0.402, 0.6344, 0.8087]], "relaxed_in": "r²SCAN+U+rVV10 (U = 1.7 eV on Mn)", "starting_structure": "a guess, made by putting other elements into another crystal's structure, and relaxing or resizing it with learned potentials"}, "values": {"electron_mass_mₑ": 33, "electron_masses_by_direction_mₑ": {"along b": 22, "normal to the ab plane": 24, "along a": "over 50"}, "electron_mass_within_layers_mₑ": 23, "electron_density_of_states_mass_mₑ": 16, "effective_density_of_conduction_states_at_300_K_per_cm3": 1.6e+21, "distance_to_the_next_conduction_band_of_its_spin_eV": 0.0, "hole_mass_mₑ": 37, "hole_masses_by_direction_mₑ": {"at 18° from [10−1]": 21, "along b": 34, "at 13° from [101]": "over 50"}, "hole_mass_within_layers_mₑ": 37, "hole_density_of_states_mass_mₑ": 24, "effective_density_of_valence_states_at_300_K_per_cm3": 3e+21, "distance_to_the_next_valence_band_of_its_spin_eV": 0.0}, "ground_state": {"method": "r²SCAN+U+rVV10", "program": "dft", "energy_above_hull_meV_per_atom": 17, "magnetic_order": "antiferromagnetic"}, "notes_on_the_results": {"notes": ["Electrons: 22.5 mₑ along b, 24.1 normal to the ab plane and 220 along a, with a harmonic mean of 33.2. Within the layers the mass runs from 22.5 mₑ along b to 24.2 along c, with a harmonic mean of 23.3. Their density-of-states mass, with all bands and valleys, is 16.2 mₑ. At the edge's own wavevector, the next band of its spin lies 0.04 eV higher. Among the states within 0.1 eV of the edge, that vertical distance falls to zero.", "Holes: 21.4 mₑ at 18° from [10−1], 33.7 along b and 250 at 13° from [101], with a harmonic mean of 37.3. Within the layers the mass runs from 33.7 mₑ along b to 41.7 along c, with a harmonic mean of 37.3. Their density-of-states mass, with all bands and valleys, is 24.1 mₑ. At the edge's own wavevector, the next band of its spin lies 0.10 eV lower. Among the states within 0.1 eV of the edge, that vertical distance falls to zero.", "The magnetic cell is twice as large as the crystal's primitive cell. That folds the bands, so the next band can be the same one, brought from another wavevector.", "A check of the slopes at some points suggests that the interpolation makes the holes about 9% too heavy.", "The remaining notes are on the crystal's structure and ground state.", "The crystal's relaxation moved far from the starting structure.", "The crystal lies 17 meV per atom above another structure of this formula, one from the Materials Project in space group I4_1/a."], "on_the_method": {"known_error": "We have no test on magnets or on bands as narrow as its electrons' and holes', whose masses depend strongly on the functional and the U, and whose real carriers often hop as small polarons."}}, "run_times": {"this_property": ["r²SCAN+U+rVV10 single point with band energies, 7 runs (40 atoms, 80 k-points, spin-polarised): from 25 s (bands at 5 k-points) to 2.4 min (bands at 177 k-points) on 16 vCPUs (AMD EPYC), summing to 11 min.", "BoltzTraP2, band interpolation and Boltzmann transport (40 atoms, 34 bands, 181 irreducible k-points): 11 s on 4 vCPUs (AMD EPYC).", "Together these used 3.0 vCPU-hours."]}}